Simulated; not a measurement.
{"formula": "Rb2KNaBr4", "space_group": "P2/m", "property": "effective masses", "method": {"name": "r²SCAN+rVV10 without spin–orbit coupling or phonons, as the bare bands' conductivity masses, averaged over each edge's carriers at 300 K", "program": "The DFT code and BoltzTraP2 26.3.1", "known_error": "We have no test on bands as narrow as its holes', whose masses depend strongly on the functional, and whose real carriers often hop as small polarons, while in our tests the electrons' masses of 12 semiconductors were 8% off HSE06's."}, "notes": ["A carrier's mass is the harmonic mean over directions.", "The distance to the next band is the least at one k-point, among the states within 0.1 eV of the edge.", "The remaining notes are on the crystal's structure and ground state.", "The gap of a halide in r²SCAN+rVV10 is typically 25 to 35% too narrow, by our tests."], "values": {"electron_mass_mₑ": 0.38, "electron_density_of_states_mass_mₑ": 0.37, "effective_density_of_conduction_states_at_300_K_per_cm3": 5.7e+18, "conduction_bottom_at": "Γ", "distance_to_the_next_conduction_band_eV": 1.22, "hole_mass_mₑ": 3.2, "hole_masses_by_direction_mₑ": {"at 7° from [101]": 3.2, "at 6° from [10−1]": 3.2, "along b": 3.2}, "hole_density_of_states_mass_mₑ": 5.0, "effective_density_of_valence_states_at_300_K_per_cm3": 2.8e+20, "valence_top_at": "Γ", "distance_to_the_next_valence_band_eV": 0.0}, "structure": {"cell": {"a": 7.984, "b": 4.604, "c": 8.069, "beta": 109.13}, "sites": [["Rb", "1a", 0, 0, 0], ["Rb", "1e", 0.5, 0.5, 0], ["K", "1f", 0, 0.5, 0.5], ["Na", "1g", 0.5, 0, 0.5], ["Br", "2m", 0.2555, 0, 0.7272], ["Br", "2n", 0.2709, 0.5, 0.279]], "relaxed_in": "r²SCAN+rVV10", "starting_structure": "a calculated one from the Alexandria database"}, "ground_state": {"method": "r²SCAN+rVV10", "program": "dft", "energy_above_hull_meV_per_atom": 26, "magnetic_order": "none"}, "run_times": {"this_property": ["r²SCAN+rVV10 single point with band energies, 5 runs (8 atoms, 32 k-points): from 4 s (bands at 238 k-points) to 12 s (bands at 260 k-points) on 16 vCPUs, summing to 37 s.", "r²SCAN+rVV10 single point with band energies (8 atoms, 32 k-points, bands at 48 k-points): 11 s on 4 vCPUs (Intel Xeon).", "BoltzTraP2, band interpolation and Boltzmann transport (8 atoms, 10 bands, 589 irreducible k-points): 30 s on 4 vCPUs (AMD EPYC).", "Together these used 13 vCPU-minutes."]}}